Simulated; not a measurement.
{"molecule": "LuOF", "what": "How fluorooxolutetium ionises, takes up an electron and breaks into ions, in the gas", "formula": "FLuO", "about": "Each species is calculated as one molecule in vacuum, in its lowest form found. Molecules are chosen to fill series, and some have never been made.", "series": ["The ions of MOF, in the gas", "Ions by the loss of O from MOF, in the gas", "Ions by the loss of F from MOF, in the gas"], "method": {"program": "PySCF 2.15.1, with density fitting. Our own code converges most of its orbitals, by direct minimisation, moves the atoms, and does some of its sums in a faster order.", "structures": "Relaxed in ωB97X-D3(BJ) and def2-TZVP (def2-SVP on C and H past 12 atoms), with core potentials beyond Kr, and with diffuse s and p functions for an anion. Differences of its forces gave the harmonic vibrations. Hirshfeld's charges and spins rest on spherical, spin-restricted Hartree–Fock atoms in their ground configurations, with fractional fillings.", "search": "A neutral's shapes, conformers and spins were searched with the learned potential OrbMol-v2, and then with DFT. Each ion was relaxed in its likely spins, first in def2-SVP, from the neutral's structure, from forms that the potential proposed and, with up to 8 atoms, from stretched and bent ones. It's the lowest form that any start reached, even if its bonds changed. Other isomers weren't searched for, and may lie lower.", "energies": "Differences of single points on those structures, with all electrons and scalar relativity (X2C), in x2c-TZVPPall with diffuse s, p and d functions (on H, x2c-TZVPall with a diffuse s). Each electronic state is the lowest found in ωB97X-D3(BJ), and the other methods start from it. Open shells are unrestricted, and so is a singlet where that was found to lower it. The main method is ωB97M-V, whose VV10 term is added after convergence, and B2GP-PLYP is a double hybrid. Each species has the spin that is lowest in ωB97M-V, unless all three other functionals put another lower. PBE0, and r²SCAN more so, tend to spread a hole or an extra electron too widely, which makes such ions too stable. An anion counts only if it holds its electron, in ωB97M-V and at its own structure, since the energy of one that doesn't depends on the basis.", "CCSD(T)": "On BHandHLYP's determinant of the same state, in x2c-QZVPPall with diffuse s to f functions (on H, x2c-TZVPPall with diffuse s and p). The empty orbitals are cut to the natural ones with fillings over about 10⁻⁴, and MP2 adds the rest. The valence is correlated, with the outer core of groups 1 to 12 and the filled d shell of groups 13 and 14. It isn't extrapolated to a complete basis.", "shared_terms": "Every method's value includes the same spin–orbit shift, from two-component X2C with Boettger's screening, in a split-valence basis, with 30% exact and 70% non-collinear Slater exchange, whose spin part is scaled where a transition metal's spin would otherwise change. In tests that scaling itself lowered a state by up to 0.14 eV (2% of an ionisation energy), and which states had it isn't recorded. The shift can also miss much of a degenerate level's lowering, which matters most in small radicals of heavy metals. Adiabatic values and thresholds are for 0 K, with the same unscaled zero-point energies. Vertical ones have none. An affinity is positive where the anion lies below the neutral."}, "checks_against_measurements": ["On 24 measured vertical ionisation energies of transition metals' compounds (d⁰ and d¹⁰ halides and oxides, metallocenes and two carbonyls), ωB97M-V is off by a mean of 0.22 eV (2.3%), which passes the limit of 5% that was set beforehand, as do its trends. It had no case like this one, so this counts as unchecked.", "On 23 measured adiabatic ionisation energies of transition metals' compounds (small oxides, carbonyls, Cp compounds and three monofluorides), ωB97M-V is off by a mean of 0.22 eV (2.9%), which passes the limit of 5% that was set beforehand, as do its trends. It had no case like this one, so this counts as unchecked.", "On 36 measured adiabatic electron affinities of transition metals' compounds (mostly oxides and carbonyls, with only two halides), ωB97M-V is off by a mean of 0.20 eV (9.8%), which passes the limit of 12% that was set beforehand, as do its trends. It had no case like this one, so this counts as unchecked.", "On 14 measured vertical detachment energies (two thirds of them of metal halides' closed-shell anions), ωB97M-V is off by a mean of 0.13 eV (2.7%), but that is too few to judge. It gave no value for 1 more. Its mean signed error is -2.0%, and its largest is 0.22 eV. Its differences between related molecules are 17% off, and 5 of the 5 that are clearly not zero have the right sign. The other methods' mean errors are PBE0-D3(BJ) 11.1% on 14, r²SCAN-D4 15.0% on 14, B2GP-PLYP-D3(BJ) 5.4% on 14, CCSD(T) 1.2% on 14.", "On 16 measured thresholds of dissociative ionisation (of halomethanes, three hydrides and three carbonyls), ωB97M-V is off by a mean of 0.25 eV (2.1%), which passes the limit of 3% that was set beforehand, as do its trends. It had no case like this one, so this counts as unchecked.", "Vertical affinities and the other thresholds have no check of their own."], "check_of_the_search": "120 of these molecules, of up to 25 atoms, were drawn at random and calculated again from other starts, with twice the search. Of 63 main-group ones, 59 kept their ionisation energies and adiabatic affinity within 0.05 eV (about 0.5% of an ionisation energy), and in 1 a value changed by over 0.2 eV or only one search found the ion. Of 57 with a transition metal, 54 kept their ionisation energies and adiabatic affinity within 0.05 eV (about 0.5% of an ionisation energy), and in none a value changed by over 0.2 eV or only one search found the ion.", "check_in_a_second_code": "Psi4 1.11 repeated ωB97M-V's single points for 56 small molecules drawn at random, from its own first guess and with no search for the electronic state. Of 99 adiabatic ionisation energies and affinities, 88 agree within 0.02 eV (about 0.2% of an ionisation energy, or 1% of an affinity), and 9 differ by over 0.1 eV. In 8 of those Psi4's total energies are the higher, as they would be if it stopped in a higher state. The median difference is 0.3 meV. ", "ionisation": {"vertical_ionisation_energy": {"eV": {"ωB97M-V": 8.93, "PBE0-D3(BJ)": 8.91, "r²SCAN-D4": 8.93, "B2GP-PLYP-D3(BJ)": 9.13, "CCSD(T)": 9.08}, "agreement": "They agree on its sign, and span 0.22 eV (2% of ωB97M-V's).", "of_which_eV": {"spin–orbit": 0.01}}, "adiabatic_ionisation_energy": {"eV": {"ωB97M-V": 8.39, "PBE0-D3(BJ)": 8.39, "r²SCAN-D4": 8.48, "B2GP-PLYP-D3(BJ)": 8.56, "CCSD(T)": 8.5}, "agreement": "They agree on its sign, and span 0.17 eV (2% of ωB97M-V's).", "of_which_eV": {"zero-point": -0.01, "spin–orbit": 0.02}}, "the_ion's_relaxation_from_the_neutral's_structure_in_ωB97M-V_eV": -0.54, "the_orbital_that_is_emptied_in_ωB97M-V": {"percent_on": {"O 2p": 85, "beyond the free atoms' filled and partly filled shells": 6}, "rms_radius_Å": 1.2, "without_that_electron_it_is_a": "doublet"}}, "attachment": {"vertical_electron_affinity": {"eV": {"ωB97M-V": 1.38, "PBE0-D3(BJ)": 1.5, "r²SCAN-D4": 1.48, "B2GP-PLYP-D3(BJ)": 1.42, "CCSD(T)": 1.41}, "agreement": "They agree on its sign, and span 0.12 eV (9% of ωB97M-V's).", "of_which_eV": {"spin–orbit": 0.0}}, "adiabatic_electron_affinity": {"eV": {"ωB97M-V": 1.48, "PBE0-D3(BJ)": 1.56, "r²SCAN-D4": 1.53, "B2GP-PLYP-D3(BJ)": 1.54, "CCSD(T)": 1.55}, "agreement": "They agree on its sign, and span 0.08 eV (5% of ωB97M-V's).", "of_which_eV": {"zero-point": 0.01, "spin–orbit": 0.0}}, "anion's_vertical_detachment_energy": {"eV": {"ωB97M-V": 1.53, "PBE0-D3(BJ)": 1.64, "r²SCAN-D4": 1.61, "B2GP-PLYP-D3(BJ)": 1.55, "CCSD(T)": 1.55}, "agreement": "They agree on its sign, and span 0.11 eV (7% of ωB97M-V's).", "of_which_eV": {"spin–orbit": 0.0}}, "the_ion's_relaxation_from_the_neutral's_structure_in_ωB97M-V_eV": -0.09, "the_extra_electron's_orbital_in_the_relaxed_anion_in_ωB97M-V": {"percent_on": {"Lu 6s": 63, "Lu 5d": 6, "beyond the free atoms' filled and partly filled shells": 27}, "rms_radius_Å": 2.4, "without_that_electron_it_is_a": "singlet"}}, "breaking": {"a_threshold_is": "The least energy that an electron has to bring, for two parts at rest in their lowest forms. An ion can appear later than that, since no barrier or rate of breaking is calculated, and attachment happens only at the molecule's resonances, which aren't calculated either. A negative threshold means that the step gives out energy. To break a bond into neutrals or an ion pair, an electron usually has to excite the molecule first, which can take several eV more than the energy given. Only the breaks that are listed were calculated, and another, such as one within a ligand or the loss of H2 or HX, may need less.", "breaks": [{"parts": [{"species": "LuF", "name": "lutetium monofluoride", "spins": {"LuF": "singlet", "LuF⁺": "doublet"}, "in_ωB97M-V_eV": {"adiabatic ionisation energy": 7.28}, "notes": ["The lowest form found of LuF⁻ doesn't hold its electron in ωB97M-V."]}, {"species": "O", "name": "oxygen atom", "spins": {"O": "triplet", "O⁺": "quartet", "O⁻": "doublet"}, "in_ωB97M-V_eV": {"adiabatic ionisation energy": 13.79, "adiabatic electron affinity": 1.47}}], "thresholds": [{"bond dissociation energy at 0 K": "LuOF → LuF + O", "eV": {"ωB97M-V": 4.95, "PBE0-D3(BJ)": 5.09, "r²SCAN-D4": 5.66, "B2GP-PLYP-D3(BJ)": 5.07, "CCSD(T)": 5.0}, "agreement": "They agree on its sign, and span 0.71 eV (14% of ωB97M-V's).", "of_which_eV": {"zero-point": -0.06, "spin–orbit": 0.03}}, {"dissociative ionisation": "e⁻ + LuOF → LuF⁺ + O + 2 e⁻", "eV": {"ωB97M-V": 12.23, "PBE0-D3(BJ)": 12.13, "r²SCAN-D4": 12.55, "B2GP-PLYP-D3(BJ)": 12.14, "CCSD(T)": 12.14}, "agreement": "They agree on its sign, and span 0.42 eV (3% of ωB97M-V's).", "of_which_eV": {"zero-point": -0.05, "spin–orbit": 0.03}, "dissociation_energy_of_LuOF⁺_into_these_in_ωB97M-V_eV": 3.84}, {"dissociative ionisation": "e⁻ + LuOF → LuF + O⁺ + 2 e⁻", "eV": {"ωB97M-V": 18.74, "PBE0-D3(BJ)": 18.92, "r²SCAN-D4": 19.35, "B2GP-PLYP-D3(BJ)": 18.71, "CCSD(T)": 18.51}, "agreement": "They agree on its sign, and span 0.84 eV (4% of ωB97M-V's).", "of_which_eV": {"zero-point": -0.06, "spin–orbit": 0.03}, "dissociation_energy_of_LuOF⁺_into_these_in_ωB97M-V_eV": 10.35}, {"dissociative attachment": "e⁻ + LuOF → LuF + O⁻", "eV": {"ωB97M-V": 3.49, "PBE0-D3(BJ)": 3.73, "r²SCAN-D4": 4.17, "B2GP-PLYP-D3(BJ)": 3.69, "CCSD(T)": 3.61}, "agreement": "They agree on its sign, and span 0.68 eV (19% of ωB97M-V's).", "of_which_eV": {"zero-point": -0.06, "spin–orbit": 0.03}, "dissociation_energy_of_LuOF⁻_into_these_in_ωB97M-V_eV": 4.96}, {"ion pair": "e⁻ + LuOF → LuF⁺ + O⁻ + e⁻", "eV": {"ωB97M-V": 10.76, "PBE0-D3(BJ)": 10.77, "r²SCAN-D4": 11.06, "B2GP-PLYP-D3(BJ)": 10.77, "CCSD(T)": 10.75}, "agreement": "They agree on its sign, and span 0.31 eV (3% of ωB97M-V's).", "of_which_eV": {"zero-point": -0.05, "spin–orbit": 0.03}}]}, {"parts": [{"species": "LuO", "name": "lutetium monoxide", "spins": {"LuO": "doublet", "LuO⁺": "singlet", "LuO⁻": "singlet"}, "in_ωB97M-V_eV": {"adiabatic ionisation energy": 6.74, "adiabatic electron affinity": 1.68}}, {"species": "F", "name": "fluorine atom", "spins": {"F": "doublet", "F⁺": "triplet", "F⁻": "singlet"}, "in_ωB97M-V_eV": {"adiabatic ionisation energy": 17.43, "adiabatic electron affinity": 3.34}}], "thresholds": [{"bond dissociation energy at 0 K": "LuOF → LuO + F", "eV": {"ωB97M-V": 5.79, "PBE0-D3(BJ)": 5.54, "r²SCAN-D4": 5.76, "B2GP-PLYP-D3(BJ)": 5.63, "CCSD(T)": 5.68}, "agreement": "They agree on its sign, and span 0.25 eV (4% of ωB97M-V's).", "of_which_eV": {"zero-point": -0.04, "spin–orbit": 0.01}}, {"dissociative ionisation": "e⁻ + LuOF → LuO⁺ + F + 2 e⁻", "eV": {"ωB97M-V": 12.53, "PBE0-D3(BJ)": 12.42, "r²SCAN-D4": 12.62, "B2GP-PLYP-D3(BJ)": 12.45, "CCSD(T)": 12.4}, "agreement": "They agree on its sign, and span 0.22 eV (2% of ωB97M-V's).", "of_which_eV": {"zero-point": -0.04, "spin–orbit": 0.02}, "dissociation_energy_of_LuOF⁺_into_these_in_ωB97M-V_eV": 4.14}, {"dissociative ionisation": "e⁻ + LuOF → LuO + F⁺ + 2 e⁻", "eV": {"ωB97M-V": 23.22, "PBE0-D3(BJ)": 22.97, "r²SCAN-D4": 23.29, "B2GP-PLYP-D3(BJ)": 23.0, "CCSD(T)": 23.0}, "agreement": "They agree on its sign, and span 0.32 eV (1% of ωB97M-V's).", "of_which_eV": {"zero-point": -0.04, "spin–orbit": 0.01}, "dissociation_energy_of_LuOF⁺_into_these_in_ωB97M-V_eV": 14.83}, {"dissociative attachment": "e⁻ + LuOF → LuO⁻ + F", "eV": {"ωB97M-V": 4.11, "PBE0-D3(BJ)": 4.05, "r²SCAN-D4": 4.38, "B2GP-PLYP-D3(BJ)": 4.11, "CCSD(T)": 4.05}, "agreement": "They agree on its sign, and span 0.33 eV (8% of ωB97M-V's).", "of_which_eV": {"zero-point": -0.05, "spin–orbit": 0.01}, "dissociation_energy_of_LuOF⁻_into_these_in_ωB97M-V_eV": 5.58}, {"dissociative attachment": "e⁻ + LuOF → LuO + F⁻", "eV": {"ωB97M-V": 2.46, "PBE0-D3(BJ)": 2.32, "r²SCAN-D4": 2.48, "B2GP-PLYP-D3(BJ)": 2.27, "CCSD(T)": 2.34}, "agreement": "They agree on its sign, and span 0.21 eV (9% of ωB97M-V's).", "of_which_eV": {"zero-point": -0.04, "spin–orbit": 0.01}, "dissociation_energy_of_LuOF⁻_into_these_in_ωB97M-V_eV": 3.93}, {"ion pair": "e⁻ + LuOF → LuO⁺ + F⁻ + e⁻", "eV": {"ωB97M-V": 9.19, "PBE0-D3(BJ)": 9.2, "r²SCAN-D4": 9.33, "B2GP-PLYP-D3(BJ)": 9.1, "CCSD(T)": 9.06}, "agreement": "They agree on its sign, and span 0.27 eV (3% of ωB97M-V's).", "of_which_eV": {"zero-point": -0.04, "spin–orbit": 0.02}}]}], "notes": ["In ωB97M-V the lowest dissociative ionisation here is e⁻ + LuOF → LuF⁺ + O + 2 e⁻, at 12.23 eV. It's the lowest in the other methods too.", "In ωB97M-V the lowest dissociative attachment here is e⁻ + LuOF → LuO + F⁻, at 2.46 eV. It's the lowest in the other methods too."]}, "structures": [{"species": "LuOF", "spin": "singlet", "starts_relaxed": {"by the learned potential": 8, "by DFT": 5}, "in_ωB97X-D3(BJ)": {"parts": [{"part": "Lu", "count": 1, "Hirshfeld_charge_e": 1.03}, {"part": "O", "count": 1, "distances_Å": {"Lu–O": 1.798}, "Hirshfeld_charge_e": -0.64}, {"part": "F", "count": 1, "distances_Å": {"Lu–F": 1.991}, "Hirshfeld_charge_e": -0.39}], "angles_degrees": {"F–Lu–O": [115]}, "zero_point_energy_eV": 0.098, "harmonic_wavenumbers_cm⁻¹": "180 549 852", "atoms_Å": "Lu 0.000 0.000 0.000; O -0.234 -1.772 0.202; F 1.594 0.757 0.922"}}, {"species": "LuOF⁺", "spin": "doublet", "⟨S²⟩_in_ωB97M-V": 0.75, "starts_relaxed": {"by the learned potential": 20, "by DFT": 8}, "in_ωB97X-D3(BJ)": {"parts": [{"part": "Lu", "count": 1, "Hirshfeld_charge_e": 1.5, "Hirshfeld_spin": 0.06}, {"part": "O", "count": 1, "distances_Å": {"Lu–O": 1.976}, "Hirshfeld_charge_e": -0.23, "Hirshfeld_spin": 0.93}, {"part": "F", "count": 1, "distances_Å": {"Lu–F": 1.879}, "Hirshfeld_charge_e": -0.27, "Hirshfeld_spin": 0.01}], "angles_degrees": {"F–Lu–O": [109]}, "zero_point_energy_eV": 0.09, "harmonic_wavenumbers_cm⁻¹": "140 634 681", "atoms_Å": "Lu 0.000 0.000 0.000; O -0.111 -1.972 0.054; F 1.671 0.532 0.674"}}, {"species": "LuOF⁻", "spin": "doublet", "⟨S²⟩_in_ωB97M-V": 0.75, "starts_relaxed": {"by the learned potential": 20, "by DFT": 8}, "in_ωB97X-D3(BJ)": {"parts": [{"part": "Lu", "count": 1, "Hirshfeld_charge_e": 0.18, "Hirshfeld_spin": 0.98}, {"part": "O", "count": 1, "distances_Å": {"Lu–O": 1.848}, "Hirshfeld_charge_e": -0.74, "Hirshfeld_spin": 0.01}, {"part": "F", "count": 1, "distances_Å": {"Lu–F": 2.051}, "Hirshfeld_charge_e": -0.44, "Hirshfeld_spin": 0.01}], "angles_degrees": {"F–Lu–O": [116]}, "zero_point_energy_eV": 0.087, "harmonic_wavenumbers_cm⁻¹": "171 470 770", "atoms_Å": "Lu 0.000 0.000 0.000; O -0.166 -1.817 0.293; F 1.627 0.912 0.853"}}], "run_times": ["search over shapes, conformers and spins, with the learned potential OrbMol-v2, 3 runs (2 to 3 atoms): 8 to 12 s each on 4 vCPUs (AMD EPYC).", "ωB97X-D3(BJ) relaxations of a neutral species, with its vibrations, and its single points in four functionals and with spin–orbit coupling, and its ions at that structure, its Hartree–Fock orbitals and its dipole in small fields, in PySCF, 5 runs (1 to 3 atoms): 14 to 418 s each on 4 vCPUs (AMD EPYC).", "CCSD(T) in a quadruple-zeta basis, in PySCF, 3 runs (3 atoms): 172 to 267 s each on 8 vCPUs (AMD EPYC, Intel Xeon).", "search over the ions' shapes, conformers and spins, with the learned potential OrbMol-v2 (3 atoms): 17 s on 4 vCPUs (AMD EPYC).", "ωB97X-D3(BJ) relaxations of a cation, with its vibrations, and its single points in four functionals and with spin–orbit coupling, in PySCF, 5 runs (1 to 3 atoms): 7 to 490 s each on 4 vCPUs (AMD EPYC).", "ωB97X-D3(BJ) relaxations of an anion, with its vibrations, and its single points in four functionals and with spin–orbit coupling, in PySCF, 4 runs (1 to 3 atoms): 10 to 549 s each on 4 vCPUs (AMD EPYC).", "CCSD(T) in a quadruple-zeta basis, in PySCF, 11 runs (1 to 2 atoms): 5 to 102 s each on 4 vCPUs (AMD EPYC).", "ωB97X-D3(BJ) relaxations of an anion, in PySCF (2 atoms): 257 s on 4 vCPUs (AMD EPYC)."]}